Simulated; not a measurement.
{"formula": "Ho3Cu3Sb4", "space_group": "I-43d", "property": "band gap", "method": {"name": "HSE06, without phonons or spin–orbit coupling, but for the values that name the coupling", "program": "our DFT code", "known_error": "In our tests on 80 compounds of Cu or Ag, HSE06 missed the measured gap by 0.35 eV on average, and was usually too narrow."}, "notes": ["HSE06's band edges were sought on its k-mesh, at points where the ground state's bands lie at or near their edges, and where its own levels pointed to a narrower gap. So a place that symmetry doesn't fix is usually taken from those bands, and is only rough.", "Real 4f levels can lie within the gap, and absorb light below it.", "Coordinates of k are in the reciprocal axes of the conventional cell.", "The remaining notes are on the crystal's structure and ground state.", "Ho is calculated as trivalent, with its 4f electrons held in the core, so their moment and levels are left out. Its PAW file is pslibrary's, regenerated with an added f projector that was set by agreement with VASP.", "The ground state's values with spin–orbit coupling are our DFT code's without it, plus the changes that VASP finds in r²SCAN, since our DFT code can't add it with our PAW files that hold 4f electrons in the core."], "caution": "The crystal's structure or ground state is in some doubt; see the notes after the results.", "values": {"band_gap_eV": 0.63, "gap_type": "indirect", "valence_top_at": "near k = (0.23, 0.01, 0)", "conduction_bottom_at": "Γ", "least_direct_gap_eV": 0.7, "least_direct_gap_at": "Γ", "band_gap_with_spin_orbit_eV": 0.52, "least_direct_gap_with_spin_orbit_eV": 0.62}, "structure": {"cell": {"a": 9.512}, "sites": [["Ho", "12a", 0.375, 0, 0.25], ["Cu", "12b", 0.875, 0, 0.25], ["Sb", "16c", 0.0788, 0.0788, 0.0788]], "relaxed_in": "r²SCAN", "starting_structure": "a calculated one from the Materials Project"}, "ground_state": {"method": "r²SCAN", "program": "our DFT code", "energy_above_hull_meV_per_atom": 0, "band_gap_eV": 0.45, "band_gap_with_spin_orbit_eV": 0.34, "magnetic_order_without_4f_moments": "none"}, "notes_on_the_results": {"notes": ["At their nearest, the two edges' k-points lie 0.15 Å⁻¹ apart.", "The gap with spin–orbit coupling is HSE06's, less the 0.11 eV that the coupling takes from the gap in VASP's r²SCAN on this structure. That is only an estimate, and may be too wide, since VASP's band edges weren't searched for. The least direct gap with it is estimated in the same way. The coupling can't be added in our DFT code, since our PAW files with 4f electrons in the core are only scalar-relativistic.", "The remaining notes are on the crystal's structure and ground state.", "The ground state's band edges weren't searched for again with spin–orbit coupling, so its gap with that may be too wide."]}, "run_times": {"this_property": ["Our DFT code, HSE06 single point with band energies (20 atoms, 32 k-points, bands at 1 k-point): 3.4 min on 16 vCPUs (Intel Xeon)."]}}